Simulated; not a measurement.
{"formula": "Pd8InGa2", "space_group": "C2/m", "property": "electric field gradients and quadrupole couplings", "method": {"name": "r²SCAN", "program": "our DFT code", "known_error": "In our tests on 74 crystals, 83 quadrupole couplings of various elements lay typically 10% from the measured ones, and within 25% four times in five, though small ones can be far off."}, "notes": ["The gradients are for atoms at rest. Vzz is the tensor's principal value of largest size. A coupling is the size of eQVzz/h, for the isotope's tabulated quadrupole moment Q (Stone, IAEA, INDC(NDS)-0833, 2021). A site's number counts its element's sites in the structure's order.", "Spin–orbit coupling is left out, which can move the gradients at and beside In. In our tests it moved some heavy elements' by next to nothing, and Bi's in Bi₂Se₃ by over half."], "caution": "Some of these results are doubtful; see the notes after them.", "structure": {"cell": {"a": 13.875, "b": 4.06, "c": 6.33, "beta": 109.95}, "sites": [["Pd", "4i", 0.1026, 0, 0.474], ["Pd", "4i", 0.1786, 0, 0.9319], ["Pd", "4i", 0.3391, 0, 0.7639], ["Pd", "4i", 0.4611, 0, 0.2679], ["In", "2a", 0, 0, 0], ["Ga", "4i", 0.288, 0, 0.3349]], "relaxed_in": "r²SCAN", "starting_structure": "a calculated one from the Alexandria database"}, "values": {"sites": {"Pd1": {"Vzz_1e21_V_per_m2": 1.9, "asymmetry": 0.07, "isotope": "105Pd", "quadrupole_coupling_size_MHz": 30.3, "highest_NQR_line_MHz": 9.09}, "Pd2": {"Vzz_1e21_V_per_m2": 2.5, "asymmetry": 0.42, "isotope": "105Pd", "quadrupole_coupling_size_MHz": 39.9, "highest_NQR_line_MHz": 11.6}, "Pd3": {"Vzz_1e21_V_per_m2": -5.0, "asymmetry": 0.68, "isotope": "105Pd", "quadrupole_coupling_size_MHz": 79.8, "highest_NQR_line_MHz": 22.3}, "Pd4": {"Vzz_1e21_V_per_m2": 4.44, "asymmetry": 0.13, "isotope": "105Pd", "quadrupole_coupling_size_MHz": 70.9, "highest_NQR_line_MHz": 21.2}, "In": {"Vzz_1e21_V_per_m2": -7.78, "asymmetry": 0.21, "isotope": "115In", "quadrupole_coupling_size_MHz": 145, "highest_NQR_line_MHz": 24.1}, "Ga": {"Vzz_1e21_V_per_m2": 3.89, "asymmetry": 0.73, "Vzz_axis": "at 78° to its shortest bond (to Pd)", "isotope": "69Ga", "quadrupole_coupling_size_MHz": 16.1, "highest_NQR_line_MHz": 8.72}}}, "ground_state": {"method": "r²SCAN", "program": "our DFT code", "energy_above_hull_meV_per_atom": 35, "magnetic_order": "none"}, "notes_on_the_results": {"notes": ["By Löwdin's projections, Ga's p orbital along the axis of Vzz holds 0.67 electrons, and the two across it 0.72 each on average. These counts move charge from anions to cations, so they compare only between sites with like neighbours, and to about 0.03 electron. In our tests an imbalance of under 0.2 electron followed the gradient poorly.", "The gradient at Pd1, Pd2, Pd3 and Pd4 is what is left of large parts that cancel. In our repeats of gradients over 0.3 × 10²¹ V/m² that passed our other checks, our DFT code's and VASP's sizes differed by over a quarter at 3 of 36 sites of Pd and 12 of 55 of Pt.", "At Pd1, Pd2, Pd3, Pd4 and In, a coarser mesh of k-points may change the gradient by up to a quarter, or by 0.04 × 10²¹ V/m² where it is small."]}, "run_times": {"this_property": ["Our DFT code, r²SCAN single point with electric field gradients, 2 runs (11 atoms): 14 s (560 k-points) and 25 s (1,250 k-points) on 16 vCPUs (AMD EPYC).", "Our DFT code, r²SCAN single point (11 atoms, 560 k-points): 23 s on 16 vCPUs (AMD EPYC).", "Together these used 17 vCPU-minutes."]}}